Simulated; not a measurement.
{"formula": "Rb3FeS3", "space_group": "Cmce", "property": "Bader charges", "method": {"name": "r²SCAN+rVV10, with Bader's analysis of the density", "program": "our DFT code", "known_error": "In our tests on over 100 crystals, our DFT code's and VASP's mean charges of an element differed by 0.01 e in the median, and by about 0.3 e at most, in perchlorates, where our DFT code's match a calculation with all the electrons."}, "notes": ["Sites are numbered by element in the order of the structure's list, and are given only where an element's atoms differ by 0.05 e or more.", "A Bader charge is not an oxidation state: in a salt it's usually smaller, and in an alloy it also counts how the atoms share the space.", "Our own script averages the atoms' charges, and gives any maximum of the density on a bond between two like atoms of a non-metal or metalloid to those atoms.", "The remaining notes are on the crystal's structure and ground state.", "Without a U, the gap in r²SCAN+rVV10 of a compound with moments on an open d shell can be several times too narrow.", "r²SCAN+rVV10 can choose the wrong magnetic order, or give one to a crystal that really has none."], "values": {"mean_charges_e": {"Rb": 0.8, "Fe": 1.17, "S": -1.19}, "charges_of_unlike_sites_e": {"S1": -1.11, "S2": -1.23}, "mean_basin_volumes_Å3": {"Rb": 28.9, "Fe": 11.5, "S": 36.8}}, "structure": {"cell": {"a": 18.753, "b": 6.902, "c": 12.905}, "sites": [["Rb", "8f", 0, 0.1318, 0.1835], ["Rb", "16g", 0.1774, 0.1479, 0.8745], ["Fe", "8d", 0.4215, 0, 0], ["S", "8f", 0, 0.2199, 0.4326], ["S", "16g", 0.1465, 0.142, 0.6217]], "relaxed_in": "r²SCAN+rVV10", "starting_structure": "a calculated one from the Materials Project"}, "ground_state": {"method": "r²SCAN+rVV10", "program": "our DFT code", "energy_above_hull_meV_per_atom": 0, "magnetic_order": "antiferromagnetic"}, "run_times": {"this_property": ["Our DFT code, r²SCAN+rVV10 single point with Bader charges (56 atoms, 30 k-points, spin-polarised): 4.6 min on 16 vCPUs (AMD EPYC)."]}}